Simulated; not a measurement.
{"formula": "Sr4Hf3SnO12", "space_group": "P-1", "property": "surface energy and band edges", "of": {"face": "(1 0 0)", "terminations": ["2 O, with O at 0.87 Å and Sr2HfSn at 1.25 Å beneath it as cut", "2 O, with O at 0.88 Å and Sr2Hf2 at 1.26 Å beneath it as cut"]}, "method": {"name": "r²SCAN on a slab, with HSE06 for the band edges that are marked so", "program": "dft", "known_error": "In our tests on ten faces, ionisation energies were on average 0.4 eV off in HSE06 and 0.8 in r²SCAN, and up to 1.1 and 1.7 too low (MgO), and seven faces' affinities 0.3 and 0.4 eV off on average, and up to 0.9 and 1.2; the surface energy is untested."}, "notes": ["The band edges are the crystal's own, and leave out the face's states in the gap, which either side may hold.", "The cut breaks 12.7 Sr–O (2.53 to 2.82 Å), 6.4 Hf–O (2.08 Å) and 2.1 Sn–O (2.07 Å) bonds per nm², for the two new faces together.", "The slab's two sides differ, so its energy and stress are their means, and any pair of numbers is in the order of the terminations.", "The slab is bare and stoichiometric. A learned potential (PET-OMat) chose its cut and starting positions, from which r²SCAN relaxed it, with its middle held. A reconstruction may have been missed.", "The values leave out spin–orbit coupling.", "The remaining notes are on the crystal's structure and ground state.", "The gap in r²SCAN is typically 20 to 30% too narrow, by our tests."], "values": {"mean_surface_energy_J_per_m2": 1.45, "ionisation_energy_eV": [6.54, 6.42], "electron_affinity_eV": [1.61, 1.48], "ionisation_energy_hse06_eV": [7.24, 7.12], "electron_affinity_hse06_eV": [1.31, 1.19], "filled_surface_states_above_valence_top_eV": 0.44, "empty_surface_states_below_conduction_bottom_eV": 1.38, "mean_tensile_surface_stress_averaged_over_directions_N_per_m": 1.3, "outer_atoms_move_out_from_slab_middle_A": [{"O": -0.3}, {"O": -0.34}]}, "structure": {"cell": {"a": 5.757, "b": 5.779, "c": 8.146, "alpha": 90.03, "beta": 90.02, "gamma": 90.03}, "sites": [["Sr", "2i", 0.0061, 0.5249, 0.2511], ["Sr", "2i", 0.4955, 0.0256, 0.2514], ["Hf", "1a", 0, 0, 0], ["Hf", "1b", 0, 0, 0.5], ["Hf", "1e", 0.5, 0.5, 0], ["Sn", "1h", 0.5, 0.5, 0.5], ["O", "2i", 0.0668, 0.0145, 0.7498], ["O", "2i", 0.215, 0.285, 0.035], ["O", "2i", 0.2227, 0.2787, 0.4638], ["O", "2i", 0.2792, 0.7775, 0.4647], ["O", "2i", 0.2851, 0.7848, 0.0346], ["O", "2i", 0.4323, 0.5134, 0.749]], "relaxed_in": "r²SCAN", "starting_structure": "a guess, made by putting other elements into another crystal's structure, and relaxing or resizing it with learned potentials", "slab": {"atoms": 60, "thickness_A": 17.3, "surface_cell": {"a": 5.78, "b": 8.15, "gamma": 90.0}}}, "ground_state": {"method": "r²SCAN", "program": "dft", "energy_above_hull_meV_per_atom": 0, "magnetic_order": "none"}, "run_times": {"this_property": ["The learned potential PET-OMat, first guess at the structure, which DFT may not use (20 atoms): 10 s on 4 vCPUs (AMD EPYC).", "The learned potential PET-OMat, screening and relaxations of candidate slabs, 3 runs (at most 128 atoms): from 82 s (1 face) to 12 min (15 faces) on 16 vCPUs, summing to 15 min.", "r²SCAN single point, 18 runs: from 13 s (20 atoms, 60 k-points) to 75 s (60 atoms, 16 k-points, cell with vacuum) on 16 vCPUs (Intel Xeon), summing to 14 min.", "r²SCAN single point (20 atoms, 48 k-points): 23 s on 4 vCPUs (Intel Xeon).", "r²SCAN relaxation in a fixed cell, 8 runs (cell with vacuum): from 37 s (40 atoms, 6 k-points, 6 steps) to 82 s (40 atoms, 6 k-points, 5 steps) on 16 vCPUs (Intel Xeon), summing to 7.7 min.", "r²SCAN single point with band energies, 4 runs (60 atoms, cell with vacuum): from 3.1 min (16 k-points, bands at 38 k-points) to 3.7 min (12 k-points, bands at 29 k-points) on 16 vCPUs (Intel Xeon), summing to 14 min.", "r²SCAN single point with band energies, 2 runs (20 atoms, bands at 1 k-point): 15 s (24 k-points) and 19 s (36 k-points) on 4 vCPUs (Intel Xeon).", "HSE06 single point with band energies (20 atoms, 24 k-points, bands at 2 k-points): 56 s on 16 vCPUs (Intel Xeon).", "HSE06 single point, 4 runs (40 atoms, cell with vacuum): from 97 s (6 k-points) to 2.5 min (9 k-points) on 16 vCPUs (Intel Xeon), summing to 7.9 min.", "Together these used 16 vCPU-hours.", "These runs were for 4 cuts of its faces together."]}}